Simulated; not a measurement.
{"material": "amorphous Hf₅₃Ta₃₀Ti₁₇ oxide", "family": "amorphous high-κ oxides", "design": {"base": "Hf", "second": "Ta", "second_percent": 30, "third": "Ti", "third_percent": 17, "fourth": null, "fourth_percent": 0, "nitrogen": 0}, "nominal_atomic_percent": {"Hf": 16.83, "O": 68.25, "Ta": 9.52, "Ti": 5.4}, "method": "One cell of this glass, which learned potentials quenched from the melt and DFT then relaxed. One cell's values scatter about the glass's. Springs kept the hot anions from pairing. So fast a quench leaves more disorder than a real glass has, and the composition may really crystallise or unmix. VASP then calculated the cells in r²SCAN+rVV10 at one k-point, without spin. A cell counts as relaxed if no force is over 0.15 eV/Å. A learned potential proposes how the ions follow a strain or a field, and directions in which it slides are pinned. That can leave one cell's modulus a fifth too high. The moduli are Voigt's averages, an upper bound. Neighbours are counted within 1.32 times the cation's usual distance to its three nearest anions, and their means are over the cations. The mean bond length averages each kind of bond's median. The formation energy is from the elements' crystals and molecules, whose runs had their own cutoff and k-meshes, with no correction. The electrons' responses are plain r²SCAN's. The spectrum is of independent electrons on a finer mesh, with the empty bands raised by HSE06's shift. Tauc's line is fitted where α is 30,000 to 200,000 per cm, and no gap is given where it ends well below the cells' lowest transitions. The index is at 633 nm, from ε∞ in a finite field, with that spectrum's dispersion.", "check_against_measurements": {"summary": "Against measurements on dense films and bulk glasses of oxides and oxynitrides, this method's mean error, and its root-mean-square error in a change, were: density 1% low and 5% (45 cases); Young's modulus 18% low and 21% (29 cases); index 1% high and 3% (34 cases); dielectric constant κ 3% low and 37% (76 cases); Tauc gap 13% low and 23% (31 cases, and 1 with no value). Over amorphous materials of all sorts, they were 1% high and 2% for 50 bond lengths, and 1% high and 13% for 53 coordination numbers. No formation energy or thermal conductivity was compared.", "properties": {"density": {"bar": "met", "least_change_taken_as_resolved": "12%"}, "Young's modulus": {"bar": "missed, with an error in a change of 21% (23% among films), against a bar of 11% and 64% for predicting no change", "least_change_taken_as_resolved": "26%"}, "refractive index": {"bar": "missed, with an error in a change of 4.1% among films, against a bar of 3.5% and 19% for predicting no change", "least_change_taken_as_resolved": "7%"}, "dielectric constant κ": {"bar": "missed, with an error in a change of 37% (45% among films), against a bar of 15% and 90% for predicting no change", "least_change_taken_as_resolved": "57%"}, "Tauc gap": {"bar": "missed, with an error in a change of 23%, against a bar of 9% and 39% for predicting no change", "least_change_taken_as_resolved": "26%"}, "mean bond length": {"bar": "missed, with an error in a change of 2.7% among films, against a bar of 2% and 22% for predicting no change", "least_change_taken_as_resolved": "4%"}, "mean coordination number": {"bar": "missed, with an error in a change of 13% (15% among films), against a bar of 10% and 69% for predicting no change", "least_change_taken_as_resolved": "17%"}}}, "atoms_in_the_cell": {"Hf": 17, "O": 69, "Ta": 10, "Ti": 5}, "density_g_per_cm3": 8.491, "youngs_modulus_gpa": 164.957, "mean_coordination": 6.438, "mean_bond_length_angstrom": 2.069, "formation_energy_ev_per_atom": -3.432, "bulk_modulus_gpa": 134.739, "shear_modulus_gpa": 63.643, "failures": [], "structure_from_the_learned_potential": {"cubic_cell_side_angstrom": 10.691, "positions_angstrom": {"Hf": [[2.572, 9.492, 2.847], [1.27, 8.121, 5.982], [9.043, 2.44, 4.894], [9.195, 4.31, 9.427], [5.837, 9.374, 1.102], [8.238, 4.006, 1.995], [1.418, 2.21, 4.028], [0.429, 4.115, 1.413], [0.143, 7.166, 2.512], [0.452, 9.844, 0.462], [3.371, 1.663, 1.365], [0.176, 4.912, 5.705], [6.127, 7.027, 6.643], [3.168, 5.859, 4.618], [4.988, 4.551, 2.372], [3.077, 6.803, 0.791], [6.215, 1.233, 3.065]], "O": [[5.696, 4.413, 9.165], [7.283, 0.025, 10.464], [2.216, 10.656, 1.081], [9.493, 0.175, 1.569], [2.794, 2.146, 5.581], [8.954, 8.081, 3.076], [0.475, 4.424, 10.092], [8.562, 6.254, 9.127], [4.235, 3.538, 0.717], [7.105, 10.033, 2.513], [1.772, 4.397, 4.346], [2.516, 3.757, 8.005], [8.047, 7.531, 6.955], [5.522, 0.434, 5.102], [5.946, 9.241, 6.822], [2.315, 9.706, 5.117], [6.918, 7.954, 0.098], [7.616, 4.758, 0.139], [9.445, 2.999, 0.41], [4.069, 8.494, 1.549], [7.347, 2.101, 1.508], [8.022, 3.019, 8.556], [6.816, 5.243, 2.717], [2.936, 8.51, 7.197], [5.013, 9.762, 9.696], [4.397, 9.366, 3.822], [9.088, 0.867, 6.592], [4.712, 2.621, 7.821], [4.935, 4.753, 4.519], [7.171, 6.592, 4.816], [1.888, 6.099, 6.298], [10.512, 4.566, 7.741], [0.664, 6.909, 8.783], [7.121, 2.35, 6.068], [7.946, 9.322, 5.083], [1.513, 8.123, 1.107], [3.663, 5.965, 2.674], [1.872, 7.493, 3.92], [10.297, 8.961, 4.972], [3.711, 0.125, 7.34], [0.334, 9.38, 2.617], [8.488, 9.542, 8.279], [10.219, 6.261, 4.256], [3.216, 1.934, 9.854], [9.969, 0.65, 9.781], [8.755, 4.456, 5.398], [1.05, 1.286, 7.628], [2.679, 0.801, 3.281], [3.288, 7.761, 9.723], [2.889, 5.284, 9.912], [9.928, 8.519, 10.176], [1.613, 10.003, 9.419], [6.381, 4.913, 6.673], [1.781, 2.807, 2.045], [4.695, 2.578, 2.912], [5.102, 5.985, 0.634], [5.787, 6.964, 8.562], [5.021, 0.494, 1.522], [9.934, 3.287, 3.046], [1.458, 5.756, 1.64], [10.231, 6.956, 6.549], [0.161, 9.206, 7.468], [0.174, 2.894, 5.606], [9.649, 5.553, 1.723], [7.32, 3.136, 3.726], [7.967, 0.803, 4.234], [6.639, 0.748, 7.898], [4.43, 7.442, 5.547], [10.45, 0.876, 4.054]], "Ta": [[7.131, 0.155, 6.07], [3.958, 3.71, 9.504], [2.896, 1.879, 7.346], [4.175, 9.494, 5.636], [10.25, 0.229, 7.946], [3.245, 9.355, 8.879], [9.255, 10.016, 3.487], [8.906, 7.515, 5.144], [9.581, 7.761, 8.475], [6.519, 6.223, 10.141]], "Ti": [[8.58, 1.203, 0.422], [6.486, 3.22, 7.58], [6.731, 9.977, 8.891], [1.352, 5.258, 8.658], [6.893, 4.707, 4.789]]}}, "structure_relaxed_by_dft": {"cubic_cell_side_angstrom": 10.656, "positions_angstrom": {"Hf": [[2.556, 9.428, 2.82], [1.268, 8.098, 5.944], [9.03, 2.415, 4.912], [9.191, 4.302, 9.415], [5.82, 9.327, 1.163], [8.22, 3.979, 2.016], [1.391, 2.205, 3.98], [0.437, 4.095, 1.401], [0.128, 7.141, 2.476], [0.428, 9.823, 0.463], [3.363, 1.633, 1.329], [0.167, 4.895, 5.682], [6.086, 7.02, 6.615], [3.146, 5.835, 4.588], [4.969, 4.519, 2.356], [3.062, 6.77, 0.774], [6.171, 1.219, 3.106]], "O": [[5.71, 4.389, 9.152], [7.235, 0.014, 10.495], [2.252, 10.583, 0.993], [9.448, 0.189, 1.572], [2.825, 2.153, 5.485], [8.902, 8.038, 3.052], [0.511, 4.388, 10.047], [8.508, 6.224, 9.099], [4.255, 3.501, 0.693], [7.113, 9.987, 2.549], [1.738, 4.393, 4.301], [2.53, 3.761, 7.931], [8.011, 7.505, 6.948], [5.526, 0.464, 5.133], [5.917, 9.194, 6.796], [2.315, 9.667, 5.07], [6.867, 7.976, 0.025], [7.603, 4.738, 0.171], [9.436, 2.998, 0.44], [4.064, 8.42, 1.575], [7.317, 2.097, 1.529], [8.023, 2.991, 8.577], [6.794, 5.215, 2.727], [2.903, 8.517, 7.188], [4.961, 9.747, 9.682], [4.423, 9.428, 3.772], [9.095, 0.838, 6.599], [4.716, 2.619, 7.776], [4.91, 4.74, 4.516], [7.123, 6.582, 4.801], [1.882, 6.081, 6.283], [10.475, 4.55, 7.723], [0.656, 6.883, 8.757], [7.14, 2.329, 6.101], [7.923, 9.289, 5.093], [1.523, 8.121, 1.133], [3.626, 5.91, 2.649], [1.873, 7.47, 3.895], [10.262, 8.923, 4.938], [3.703, 0.143, 7.285], [0.318, 9.359, 2.599], [8.466, 9.505, 8.295], [10.207, 6.25, 4.233], [3.201, 1.903, 9.778], [9.916, 0.676, 9.763], [8.73, 4.456, 5.361], [1.074, 1.308, 7.558], [2.613, 0.781, 3.21], [3.196, 7.805, 9.706], [2.91, 5.274, 9.851], [9.898, 8.473, 10.167], [1.48, 10.025, 9.3], [6.38, 4.89, 6.661], [1.811, 2.814, 2.013], [4.662, 2.555, 2.909], [5.101, 5.973, 0.647], [5.715, 6.907, 8.526], [5.026, 0.485, 1.519], [9.927, 3.257, 3.056], [1.445, 5.753, 1.595], [10.182, 6.904, 6.522], [0.128, 9.132, 7.41], [0.193, 2.878, 5.607], [9.617, 5.524, 1.722], [7.284, 3.108, 3.747], [7.939, 0.803, 4.247], [6.622, 0.706, 7.929], [4.389, 7.444, 5.501], [10.401, 0.871, 4.051]], "Ta": [[7.144, 0.153, 6.113], [3.959, 3.679, 9.454], [2.899, 1.902, 7.258], [4.18, 9.491, 5.603], [10.282, 0.21, 7.956], [3.183, 9.394, 8.855], [9.196, 9.985, 3.47], [8.868, 7.48, 5.115], [9.537, 7.735, 8.432], [6.511, 6.194, 10.096]], "Ti": [[8.534, 1.225, 0.427], [6.494, 3.219, 7.586], [6.699, 9.901, 8.939], [1.369, 5.253, 8.606], [6.865, 4.688, 4.779]]}}, "run_times": ["melt and quench on the learned potential PET-MAD-S 1.6 (with VASP's single points, to correct its pressure), 6 runs (97 to 104 atoms): 6,813 to 10,330 s each on 4 vCPUs (AMD EPYC, Intel Xeon).", "r²SCAN+rVV10 relaxation in VASP, 6 runs (97 to 104 atoms): 703 to 1,590 s each on 16 vCPUs (AMD EPYC).", "r²SCAN response to a field in VASP, 4 runs (97 to 104 atoms): 1,321 to 2,074 s each on 16 vCPUs (AMD EPYC, Intel Xeon).", "r²SCAN+rVV10 force constants in VASP, 4 runs (97 to 104 atoms): 611 to 1,271 s each on 16 vCPUs (AMD EPYC, Intel Xeon).", "r²SCAN+rVV10 elastic constants in VASP, 6 runs (97 to 104 atoms): 944 to 2,482 s each on 16 vCPUs (AMD EPYC, Intel Xeon).", "HSE06 levels in VASP, 4 runs (97 to 104 atoms): 312 to 400 s each on 16 vCPUs (AMD EPYC).", "r²SCAN optical spectrum in VASP, 4 runs (97 to 104 atoms): 595 to 2,404 s each on 16 vCPUs (AMD EPYC)."]}